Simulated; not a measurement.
{"material": "amorphous SiO₂/largely crystalline HfO₂ with an oxide layer of 50% Ca and 50% Sc", "family": "dipole layers between amorphous silica and largely crystalline hafnia", "design": {"dopant": "Sc", "codopant": "Ca", "share": 50}, "added_cations_1e14_per_cm2": {"Ca": 3.63, "Sc": 3.63}, "method": "Learned potentials made this structure. NEP89 quenched the two films, and PET-MAD relaxed them, and then, with every mass set to 25 u, melted the middle of the stack at 5000 K, held it at 3200 K for 4.5 ps, cooled it to 1400 K in 9 ps and then to 100 K, and relaxed it. r²SCAN at 500 eV (PAW, Γ point, dipole correction) then relaxed it for up to 12 steps, towards 0.12 eV/Å. Atoms tagged 0 stayed where the potentials put them, and those tagged 2 moved as one body. The undoped stacks' and crystalline oxides' values were calculated beforehand in the DFT code, with the same PAW files. A threshold shift is the vacuum step of a blank, which is the same stack with a layer of HfO₂, less this stack's.", "check_against_measurements": "This method missed its check: for six elements, differences between mean shifts were 0.32 V off, where 0.25 was allowed and predicting no change gives 0.44. That supports a large change's direction, and not its size. The other quantities are unchecked. No measured shift was compared for Ca. Measured with Sc alone, in other stacks: −0.05 V for a whole film of its oxide, with fixed charge taken out (Adachi et al., ECS Transactions 11(4), 157, 2007).", "limits": "There is no silicon channel, gate metal or fixed charge, and the layer was put at the interface by hand. The potentials have no explicit long-range electrostatics. PET-MAD's energies favour large dipoles more than r²SCAN's do, so it probably exaggerates differences between layers. The slab's free faces can set its gap. The melt's height is fixed by an assumed volume for each oxide, which the added thickness mostly repeats.", "note": "This is one small glass. Its step scatters from glass to glass by 0.6 to 1.2 V, depending on the layer, so only the mean of many is a prediction. A state's shares are as the DFT code divides it among the atoms, and another division would give other shares.", "zero_of_the_shifts": "The blank only adds HfO₂ to HfO₂, which should shift nothing, yet its vacuum step lies 0.26 ± 0.05 V from that of the stack with no layer, for an unknown cause. So the zero of these shifts is unsure by about that much, and those from the blank were mostly more negative than the measured ones.", "threshold_shift_of_all_cells_V": {"mean": -0.496, "standard_error": 0.076, "cells": 128, "mean_from_the_stack_with_no_layer": -0.231}, "r2SCAN": {"vacuum_step_hafnia_less_silica_eV": -1.445, "slab_gap_eV": 3.771, "highest_filled_state_shares": {"O": 0.94, "Si": 0.01, "Hf": 0.03, "Sc": 0.01, "Ca": 0.01}, "lowest_empty_state_shares": {"O": 0.39, "Si": 0.0, "Hf": 0.6, "Sc": 0.0, "Ca": 0.0}, "threshold_shift_V": -0.143, "largest_force_left_eV_per_angstrom": 0.071, "dopants": {"Ca": {"effective_coordination_number": 5.69, "oxygen_bond_angstrom": 2.359, "share_of_its_oxygens_on_Si": 0.36, "share_of_its_oxygens_on_Hf": 0.68}, "Sc": {"effective_coordination_number": 4.54, "oxygen_bond_angstrom": 2.049, "share_of_its_oxygens_on_Si": 0.44, "share_of_its_oxygens_on_Hf": 0.5}}, "Si_O_Si_bridges": 43, "oxygens_on_one_Si": 10, "O_O_bonds": 0}, "structure_from_the_learned_potentials": {"cell_angstrom": [10.5, 10.5, 29.0], "elements": "O Si O O Si O O O O O O O Si Si O O Si Si O O Si O O O O O O Si Si O Si Si O Si Si Si O Si O O O Si Si O O O O O Si Si O O Si Si O O O O O O Si O O O O Si O O O O Si O O O O Hf O O Hf O O O O O O O Hf O O O O O O Hf O O O O Hf O O O Hf Hf O O Hf Hf O O O O O O O O Hf O Hf O Hf Hf O Hf O Hf O Hf O Hf Hf O Hf O O Hf O Hf Hf O O Hf O Hf Sc O O O Sc Ca Ca O Ca O Ca Sc Sc O O O O O", "tags": "111010100010011100000100100111111011000101011111000100100001010010110010122222112211112221212122112212111122211111121222122221212111212122211211111111111111111111", "positions_angstrom": [[3.485, 5.91, 10.444], [9.69, 7.05, 13.47], [0.83, 1.624, 11.051], [10.174, 3.996, 5.492], [7.827, 1.164, 11.554], [6.128, 1.006, 5.97], [5.446, 1.241, 10.36], [4.032, 7.667, 8.594], [0.287, 7.834, 7.808], [8.171, 8.088, 8.158], [6.938, 10.323, 11.797], [9.475, 1.37, 5.884], [5.433, 10.312, 6.865], [3.633, 4.473, 9.864], [9.97, 8.6, 10.129], [0.592, 9.791, 12.196], [9.619, 8.668, 8.558], [2.504, 10.096, 7.126], [2.319, 4.42, 5.871], [2.261, 8.677, 6.324], [0.765, 8.012, 6.264], [7.009, 6.995, 10.263], [1.303, 0.606, 6.753], [10.314, 9.224, 5.653], [0.386, 7.258, 12.29], [5.412, 8.695, 6.547], [7.575, 3.194, 5.794], [4.485, 3.831, 14.647], [5.313, 10.472, 11.397], [5.129, 3.904, 10.456], [6.966, 6.752, 11.891], [0.342, 0.887, 12.417], [10.305, 3.991, 10.018], [4.936, 7.294, 7.29], [5.986, 3.842, 11.819], [0.929, 3.252, 10.956], [6.409, 2.52, 8.097], [6.594, 1.3, 9.158], [6.242, 6.45, 7.737], [2.436, 3.531, 10.497], [8.523, 5.543, 8.716], [0.623, 8.469, 11.257], [10.264, 0.127, 6.537], [8.017, 1.287, 9.927], [0.416, 3.697, 12.446], [4.663, 0.213, 12.834], [5.663, 7.277, 12.588], [8.334, 7.26, 12.586], [9.132, 2.937, 6.201], [0.816, 5.0, 6.125], [6.099, 10.469, 8.347], [9.764, 5.468, 13.913], [6.217, 2.586, 6.471], [9.75, 4.507, 8.59], [9.903, 8.021, 14.703], [9.269, 3.171, 7.805], [0.504, 5.069, 7.723], [4.152, 6.164, 6.413], [0.719, 6.55, 5.56], [4.485, 9.292, 10.614], [3.755, 4.588, 6.644], [2.422, 5.988, 14.028], [2.544, 9.824, 8.718], [3.454, 4.271, 8.207], [2.131, 8.251, 10.645], [7.463, 6.754, 8.729], [7.123, 2.615, 11.991], [9.196, 1.204, 12.408], [3.888, 0.28, 6.724], [4.923, 3.544, 6.145], [3.33, 8.723, 9.612], [9.679, 10.195, 8.0], [3.296, 8.506, 14.13], [2.613, 2.495, 21.488], [10.387, 2.487, 21.682], [4.017, 7.737, 21.978], [2.645, 0.738, 23.439], [7.897, 0.739, 23.439], [10.253, 4.137, 17.541], [5.046, 8.192, 16.028], [10.381, 5.984, 21.687], [7.891, 4.238, 23.453], [1.134, 5.378, 18.185], [6.59, 4.463, 19.17], [3.322, 2.275, 17.548], [6.787, 7.455, 18.747], [9.264, 4.234, 21.978], [2.641, 4.236, 23.448], [0.206, 0.732, 23.497], [4.506, 5.207, 15.491], [2.605, 5.981, 21.491], [1.771, 7.721, 16.325], [7.854, 5.982, 21.492], [7.992, 5.921, 19.313], [7.864, 2.498, 21.492], [10.388, 9.482, 21.679], [1.357, 7.835, 19.233], [3.917, 7.826, 19.875], [1.355, 2.486, 23.07], [7.894, 7.735, 23.443], [0.665, 2.698, 18.617], [5.453, 7.742, 23.508], [4.755, 0.749, 17.444], [4.735, 9.816, 14.624], [0.707, 0.525, 16.505], [9.098, 4.155, 19.799], [4.017, 4.238, 21.977], [6.606, 2.49, 23.075], [5.134, 9.486, 21.686], [9.175, 9.575, 17.867], [8.664, 0.795, 19.782], [8.946, 5.7, 17.57], [9.024, 7.682, 19.888], [3.418, 4.203, 19.708], [6.181, 2.111, 18.05], [0.203, 7.735, 23.503], [5.04, 8.1, 18.051], [5.457, 0.738, 23.5], [9.269, 7.733, 21.975], [5.45, 4.238, 23.506], [7.86, 9.311, 19.311], [4.023, 0.74, 21.974], [2.642, 7.735, 23.445], [6.601, 5.987, 23.078], [5.138, 2.49, 21.685], [10.17, 0.845, 18.115], [5.13, 5.99, 21.691], [2.441, 9.451, 19.456], [2.612, 9.485, 21.49], [2.548, 6.166, 19.282], [3.349, 6.97, 15.55], [6.112, 0.326, 15.885], [1.354, 9.482, 23.07], [0.658, 3.604, 15.862], [7.864, 9.485, 21.49], [2.48, 2.363, 19.383], [0.2, 4.234, 23.504], [9.274, 0.734, 21.972], [6.604, 9.487, 23.072], [3.776, 0.811, 19.826], [1.15, 0.454, 19.432], [1.35, 5.982, 23.074], [8.768, 2.438, 17.588], [7.633, 2.704, 19.347], [8.807, 3.848, 13.12], [7.132, 5.04, 12.022], [1.01, 1.166, 13.843], [8.233, 2.984, 14.655], [1.249, 4.508, 14.131], [3.488, 7.028, 12.278], [10.357, 7.568, 17.351], [3.598, 9.578, 17.856], [4.864, 4.194, 17.646], [3.886, 6.378, 17.754], [1.182, 9.366, 14.815], [7.174, 2.076, 16.005], [1.948, 1.853, 15.618], [3.511, 0.452, 15.617], [6.073, 9.896, 18.543], [5.049, 3.894, 13.115], [5.421, 2.914, 15.614], [2.961, 3.265, 14.511]]}, "structure_after_r2SCAN": {"cell_angstrom": [10.5, 10.5, 29.0], "elements": "O Si O O Si O O O O O O O Si Si O O Si Si O O Si O O O O O O Si Si O Si Si O Si Si Si O Si O O O Si Si O O O O O Si Si O O Si Si O O O O O O Si O O O O Si O O O O Si O O O O Hf O O Hf O O O O O O O Hf O O O O O O Hf O O O O Hf O O O Hf Hf O O Hf Hf O O O O O O O O Hf O Hf O Hf Hf O Hf O Hf O Hf O Hf Hf O Hf O O Hf O Hf Hf O O Hf O Hf Sc O O O Sc Ca Ca O Ca O Ca Sc Sc O O O O O", "tags": "111010100010011100000100100111111011000101011111000100100001010010110010122222112211112221212122112212111122211111121222122221212111212122211211111111111111111111", "positions_angstrom": [[3.422, 5.895, 10.414], [9.612, 7.054, 13.433], [0.775, 1.601, 10.982], [10.174, 3.996, 5.492], [7.778, 1.164, 11.548], [6.128, 1.006, 5.97], [5.42, 1.255, 10.331], [4.032, 7.667, 8.594], [0.287, 7.834, 7.808], [8.171, 8.088, 8.158], [6.88, 10.333, 11.797], [9.475, 1.37, 5.884], [5.433, 10.312, 6.865], [3.601, 4.456, 9.85], [9.937, 8.586, 10.129], [0.538, 9.785, 12.168], [9.619, 8.668, 8.558], [2.504, 10.096, 7.126], [2.319, 4.42, 5.871], [2.261, 8.677, 6.324], [0.765, 8.012, 6.264], [6.981, 6.998, 10.248], [1.303, 0.606, 6.753], [10.314, 9.224, 5.653], [0.318, 7.253, 12.272], [5.412, 8.695, 6.547], [7.575, 3.194, 5.794], [4.36, 3.839, 14.552], [5.264, 10.491, 11.367], [5.109, 3.912, 10.408], [6.912, 6.754, 11.867], [0.289, 0.885, 12.356], [10.291, 4.004, 10.016], [4.936, 7.294, 7.29], [5.942, 3.853, 11.779], [0.901, 3.229, 10.927], [6.409, 2.52, 8.097], [6.594, 1.3, 9.158], [6.242, 6.45, 7.737], [2.416, 3.498, 10.487], [8.523, 5.543, 8.716], [0.594, 8.457, 11.244], [10.264, 0.127, 6.537], [8.008, 1.273, 9.93], [0.348, 3.65, 12.407], [4.58, 0.268, 12.775], [5.605, 7.276, 12.559], [8.262, 7.292, 12.565], [9.132, 2.937, 6.201], [0.816, 5.0, 6.125], [6.099, 10.469, 8.347], [9.677, 5.473, 13.861], [6.217, 2.586, 6.471], [9.75, 4.507, 8.59], [9.803, 8.033, 14.664], [9.269, 3.171, 7.805], [0.504, 5.069, 7.723], [4.152, 6.164, 6.413], [0.719, 6.55, 5.56], [4.463, 9.291, 10.6], [3.755, 4.588, 6.644], [2.324, 5.999, 13.921], [2.544, 9.824, 8.718], [3.454, 4.271, 8.207], [2.099, 8.244, 10.63], [7.463, 6.754, 8.729], [7.08, 2.626, 11.952], [9.148, 1.201, 12.391], [3.888, 0.28, 6.724], [4.923, 3.544, 6.145], [3.31, 8.711, 9.604], [9.679, 10.195, 8.0], [3.187, 8.519, 14.02], [2.338, 2.516, 21.325], [10.113, 2.508, 21.52], [3.742, 7.757, 21.815], [2.371, 0.759, 23.276], [7.622, 0.759, 23.276], [10.035, 4.146, 17.368], [4.899, 8.203, 15.94], [10.106, 6.004, 21.524], [7.616, 4.258, 23.291], [0.912, 5.387, 18.003], [6.392, 4.489, 18.997], [3.098, 2.287, 17.405], [6.575, 7.476, 18.599], [8.989, 4.254, 21.815], [2.366, 4.256, 23.286], [-0.068, 0.753, 23.335], [4.4, 5.223, 15.379], [2.33, 6.002, 21.328], [1.637, 7.729, 16.204], [7.58, 6.002, 21.33], [7.788, 5.948, 19.136], [7.589, 2.518, 21.33], [10.113, 9.502, 21.516], [1.12, 7.851, 19.047], [3.661, 7.843, 19.725], [1.08, 2.507, 22.907], [7.619, 7.755, 23.28], [0.424, 2.723, 18.475], [5.178, 7.762, 23.345], [4.548, 0.757, 17.34], [4.628, 9.813, 14.541], [0.558, 0.532, 16.403], [8.878, 4.184, 19.643], [3.742, 4.258, 21.815], [6.331, 2.51, 22.912], [4.859, 9.507, 21.523], [8.946, 9.602, 17.697], [8.449, 0.811, 19.633], [8.737, 5.718, 17.397], [8.8, 7.705, 19.728], [3.176, 4.221, 19.56], [5.968, 2.114, 17.951], [-0.072, 7.756, 23.34], [4.821, 8.112, 17.946], [5.182, 0.758, 23.338], [8.994, 7.753, 21.812], [5.175, 4.258, 23.344], [7.643, 9.331, 19.147], [3.748, 0.76, 21.811], [2.367, 7.755, 23.282], [6.326, 6.007, 22.915], [4.864, 2.511, 21.522], [9.955, 0.86, 17.96], [4.856, 6.01, 21.529], [2.191, 9.463, 19.291], [2.337, 9.506, 21.327], [2.303, 6.182, 19.113], [3.218, 6.98, 15.442], [5.969, 0.318, 15.81], [1.079, 9.503, 22.907], [0.502, 3.588, 15.736], [7.589, 9.506, 21.328], [2.234, 2.377, 19.226], [-0.075, 4.254, 23.341], [8.999, 0.754, 21.81], [6.329, 9.507, 22.909], [3.533, 0.83, 19.668], [0.914, 0.479, 19.288], [1.075, 6.002, 22.911], [8.553, 2.451, 17.441], [7.422, 2.729, 19.205], [8.728, 3.838, 13.081], [7.083, 5.048, 12.001], [0.956, 1.178, 13.767], [8.096, 2.985, 14.594], [1.152, 4.524, 14.048], [3.446, 7.011, 12.234], [10.14, 7.59, 17.118], [3.376, 9.59, 17.715], [4.657, 4.2, 17.534], [3.675, 6.375, 17.622], [1.105, 9.396, 14.72], [6.998, 2.065, 15.915], [1.827, 1.872, 15.539], [3.373, 0.447, 15.5], [5.838, 9.902, 18.438], [4.968, 3.891, 13.041], [5.246, 2.897, 15.532], [2.836, 3.291, 14.413]]}, "run_times": ["melt and quench of 2 cells with the learned potential PET-MAD, 64 runs (162 atoms): 2,606 to 8,072 s each on 4 vCPUs (AMD EPYC, Intel Xeon).", "r²SCAN relaxation, 128 runs (162 atoms): 84 to 991 s each on 16 vCPUs (AMD EPYC, Intel Xeon).", "HSE06 single point, 4 runs (162 atoms): 425 to 813 s each on 16 vCPUs (AMD EPYC, Intel Xeon)."]}